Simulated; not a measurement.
{"formula": "SrLuGe4N7", "space_group": "P6_3mc", "property": "refractive index and optical absorption", "method": {"name": "r²SCAN by independent particles, moved to HSE06's gap, without excitons, local fields, phonons or spin–orbit coupling", "program": "dft", "known_error": "In our tests on 54 crystals with direct gaps over 1.2 eV, it missed the refractive index measured below the gap by 3% on average, while Abbe numbers were about a quarter too high, and absorption near the edge was often only half the measured."}, "notes": ["The onsets share the error of HSE06's gap. In our tests on 150 semiconductors to which it gave 1 to 4 eV, HSE06 missed the measured gap by 0.3 eV on average, and was up to about 1 eV too narrow in ionic ones.", "The remaining notes are on the crystal's structure and ground state.", "The gap in r²SCAN is typically 20 to 30% too narrow, by our tests."], "values": {"refractive_index_at_long_wavelengths": 2.24, "electronic_permittivity": 5.01, "refractive_index_at_589_nm": 2.31, "refractive_index_at_589_nm_by_polarisation": {"across c": 2.3, "along c": 2.32}, "birefringence_at_long_wavelengths": 0.018, "birefringence_at_589_nm": 0.023, "abbe_number": 25, "onset_of_direct_absorption_at_1_per_μm_eV": 3.41, "onset_above_band_gap_eV": 0.45, "onset_of_direct_absorption_at_10_per_μm_eV": 4.94, "direct_absorption_at_589_nm_per_μm": 0, "efficiency_of_an_ideal_solar_cell_0.5_μm_thick_by_direct_absorption_percent": 1.5}, "structure": {"cell": {"a": 6.211, "c": 10.151}, "sites": [["Sr", "2b", "1/3", "2/3", 0], ["Lu", "2b", "1/3", "2/3", 0.3679], ["Ge", "2a", 0, 0, 0.4409], ["Ge", "6c", 0.1733, 0.8267, 0.6776], ["N", "2a", 0, 0, 0.2491], ["N", "6c", 0.1599, 0.8401, 0.498], ["N", "6c", 0.4957, 0.5043, 0.7354]], "relaxed_in": "r²SCAN", "starting_structure": "a guess, made by putting other elements into another crystal's structure, and relaxing or resizing it with learned potentials"}, "ground_state": {"method": "r²SCAN", "program": "dft", "energy_above_hull_meV_per_atom": 0, "magnetic_order": "none"}, "notes_on_the_results": {"notes": ["Every transition is moved up by 0.84 eV, which makes the least direct gap 2.95 eV, as in HSE06. That is also its band gap.", "The transition across r²SCAN's least direct gap, at Γ, is forbidden or nearly so: its Kane energy 2|p|²/m is under 0.01 eV. The first transition at that point whose mean Kane energy is 1 eV or more lies 0.39 eV higher.", "Direct absorption that is under 1 per μm, but can still matter in a thick piece, begins at the least direct gap of 2.95 eV.", "Some polarisation reaches 1 per μm at 3.37 eV, and at 3.55 eV all of them do, a spread of 0.18 eV. By axis, it is first reached at 3.37 eV across c and 3.55 eV along c.", "Up to 10 eV, the mean ε₂, smoothed by 0.1 eV, has peaks of 7.0 at 7.1 eV and 6.8 at 8.6 eV.", "Sunlight (AM1.5G) offers 2.1 mA/cm² above the band gap of 2.95 eV, of which a film 500 nm thick on a mirror, with no reflection at its front, absorbs 0.6. With only the radiative loss of a perfect absorber with that gap, a film's efficiency would be 1.5%."]}, "run_times": {"this_property": ["HSE06 single point with band energies (26 atoms, 48 k-points, bands at 5 k-points): 3.4 min on 16 vCPUs (Intel Xeon).", "r²SCAN single point with independent-particle optics (26 atoms, 75 k-points, 221 bands, k·p interpolation between the k-points): 2.7 min on 4 vCPUs (Intel Xeon).", "r²SCAN single point with independent-particle optics (26 atoms, 75 k-points, 1 k-point for the optics, 57 empty bands): 57 s on 4 vCPUs (Intel Xeon).", "Together these used 69 vCPU-minutes."]}}